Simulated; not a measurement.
{"formula": "NbCrB4", "space_group": "P6/mmm", "property": "plasma frequency and Fermi velocity", "method": {"name": "r²SCAN", "program": "The DFT code and BoltzTraP2 26.3.1", "known_error": "In our tests on 28 metals, its plasma frequencies missed the measured ones by 13% in the median and were mostly too high, most of all in the magnets Fe and FeSn, at 1.7 and 2.6 times the measured."}, "notes": ["BoltzTraP2 interpolated the bands from 1056 irreducible k-points. The sums over the Fermi surface are at 300 K, without spin–orbit coupling. The plasma frequency is Drude's, unscreened. All electrons are taken to have one mean free path λ, which isn't calculated. Correlations that make electrons heavier are left out.", "These are the figures of the magnetic order that is given, and can change much with that order.", "The remaining notes are on the crystal's structure and ground state.", "r²SCAN can give a metal moments that are too large, or that the real one lacks, and can choose the wrong order."], "structure": {"cell": {"a": 3.044, "c": 6.449}, "sites": [["Nb", "1a", 0, 0, 0], ["Cr", "1b", 0, 0, 0.5], ["B", "4h", "1/3", "2/3", 0.264]], "relaxed_in": "r²SCAN", "starting_structure": "a calculated one from the Open Quantum Materials Database"}, "values": {"plasma_frequency_eV": 3.85, "rms_fermi_velocity_1e5_m_per_s": 4.43, "resistivity_times_mean_free_path_1e-16_ohm_m2": 16.4, "lowest_plasma_frequency_eV": 3.58, "highest_plasma_frequency_eV": 3.98, "resistivity_times_mean_free_path_along_best_axis_1e-16_ohm_m2": 15.1, "resistivity_times_mean_free_path_along_worst_axis_1e-16_ohm_m2": 19.8}, "ground_state": {"method": "r²SCAN", "program": "dft", "energy_above_hull_meV_per_atom": 0, "magnetic_order": "antiferromagnetic"}, "notes_on_the_results": {"notes": ["The plasma frequency is 3.98 eV in the ab plane and 3.58 along c, with a root mean square of 3.85. On their own k-mesh, these sums have 0.25 states per eV and atom at the Fermi level.", "The resistivity times λ is 15.1 × 10⁻¹⁶ Ω m² in the ab plane and 19.8 along c, with a harmonic mean of 16.4."]}, "run_times": {"this_property": ["r²SCAN single point with band energies, 7 runs (12 atoms, 1,024 k-points, spin-polarised): from 11 s (bands at 81 k-points) to 28 s (bands at 1,056 k-points) on 16 vCPUs (AMD EPYC), summing to 1.9 min.", "BoltzTraP2, band interpolation and Boltzmann transport, 4 runs (12 atoms, 12 bands): from 10 s (156 irreducible k-points) to 20 s (1,056 irreducible k-points) on 4 vCPUs (Intel Xeon), summing to 60 s.", "Together these used 35 vCPU-minutes."]}}